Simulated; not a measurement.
{"property": "adsorption energy", "adsorbate": "NO", "adsorbate_name": "nitric oxide", "adsorbate_formula": "NO", "surface": "TiN(111), with a full layer of O in the places of the next N, and H on one O in three", "series": ["Adsorption of light diatomic gases on TiN(111), with a full layer of O in the places of the next N, and H on one O in three, changing the molecule", "Adsorption of NO on the metals, nitrides and oxides that meet in selective deposition, changing the surface", "Adsorption of NO on TiN(111), changing how the surface is ended"], "definition": "The energy of the slab with one adsorbate, less those of the relaxed clean slab and the free adsorbate, so that a negative one means binding. It has no zero-point, thermal or spin–orbit term.", "method": "Plane-wave PAW DFT, with a dipole correction and Gaussian smearing of 0.2 eV, extrapolated to none. r²SCAN+rVV10 relaxed the slabs at a cutoff of 570 eV with a shifted 2×2 mesh, and their energies are single points with a shifted 3×3 mesh. rev-vdW-DF2, vdW-DF2 and RPBE each relaxed the lowest structure and its references again, with no search of its own (so a looser form may be lower in it) and with the slab scaled to its own lattice, at 510 eV (570 for vdW-DF2). The free adsorbate is in a box, at Γ with 0.01 eV of smearing. The DFT code's cutoffs are the middle of a smooth edge, and its single points have its search for lower electronic states. The slab's runs have no spin, and that with the adsorbate was tested for a magnetic state.", "slab": "The slab was cut from the bulk crystal, with 7 atomic layers, of which 4 are Ti. The lowest 3 are held at the bulk's places. A held layer of O covers its back. Its cell has 48 Ti, 36 N, 24 O and 4 H, and one adsorbate on one side, which is 1.08 per nm².", "search": "The learned potential PET-MAD with D3 and another learned potential proposed poses from 208 starts and 24 further moves. DFT took a few steps in 8 trials, and went on to relax 2. The search was for the whole molecule, and didn't look for its reactions, whose products may lie much lower. Starts were put in contact, so a barrier may lie between the gas and a structure here.", "known_errors": "This sort of face wasn't checked against measurements. On others r²SCAN+rVV10 mostly bound small adsorbates too strongly, with mean errors of 23% for atoms, radicals and CO on bare metals, 31% for other molecules there and 41% on bare conducting compounds. Against the RPA on its own structures, on Cu, Ru, Mo and TiN, r²SCAN+rVV10 bound molecules more strongly by 0.42 eV on average (44%, in 38 cases), and atoms and radicals by 0.45 eV (12%, in 17). rev-vdW-DF2 did so by 21% and 13%. In 70 random cases, two searches that were at least as thorough as this one differed by over 0.05 eV in five (by up to 1.2 eV, or about 50%), and in a sixth only one of them found a minimum with the molecule whole. So a lower structure is missed in a few per cent or more. In 25 cases, 1.3 to 2 times the area moved the energy by 0.02 eV on average (1%), and 0.19 at most. On ten metallic faces two more held layers moved CO's and O's energies by 0.06 eV on average (2%), and by 0.13 at most.", "notes": ["The full, ordered layer is an idealised ending."], "adsorption_energy_eV": {"r²SCAN+rVV10": -2.15, "rev-vdW-DF2": -1.85, "vdW-DF2": -2.58, "RPBE": -1.7}, "agreement": "The 4 functionals agree on the sign. They span 0.88 eV, or 41% of r²SCAN+rVV10's value.", "in_r²SCAN+rVV10": {"geometry": {"about": "A bond here is a distance within 0.4 Å of the sum of two covalent radii, or 0.3 Å with H.", "binding": "Its O is bonded to 1 Ti of the surface; its N is bonded to 3 Ti of the surface. Within the slab 3 Ti–N and 2 Ti–O bonds opened.", "bonds_to_the_surface": {"adsorbate O to surface Ti (which had 3 N and 3 O among its neighbours)": {"ang": [1.86], "bond_index_ICOBI": [0.85]}, "adsorbate N to surface Ti (which had 3 N and 3 O among its neighbours)": {"ang": [2.0, 2.0, 2.06], "bond_index_ICOBI": [0.69, 0.69, 0.46]}}, "height_of_its_lowest_N_over_the_outermost_O_ang": -0.06, "its_most_changed_bonds_free_and_adsorbed_ang": {"N–O": [[1.146, 1.419]]}, "largest_move_in_the_slab_but_for_H_ang": {"O": 3.65}, "shortest_distance_to_its_periodic_images_ang": 10.25}, "parts_of_the_energy_eV": {"straining_the_slab": 3.72, "straining_the_adsorbate": 2.12, "joining_the_two_in_those_shapes": -7.99}, "rVV10's_term_within_the_whole_eV": -0.02, "bader_charges_e": {"net_on_the_adsorbate's_atoms": -1.55, "at_its_closest_bonds_before_and_after": {"adsorbate O": [-0.45, -0.66], "adsorbate N": [0.45, -0.89], "surface Ti (which had 3 N and 3 O among its neighbours)": [1.99, 2.24]}}, "dipole_of_the_free_adsorbate_debye": 0.18, "work_function_clean_and_covered_eV": [3.53, 4.04], "d_band_centre_of_the_clean_site_from_the_fermi_level_eV": {"Ti": 0.76}, "moments_muB": {"free_adsorbate": 1.0, "clean_slab": 0.0, "slab_with_the_adsorbate": 0.0, "of_which_on_the_adsorbate_by_hirshfeld": 0.0}, "vibrations": {"about": "Harmonic and unscaled. The slab is fixed but for atoms bonded to the adsorbate (unless 6.5 or more times as heavy as their partner), so some modes are partly the slab's. The zero-point change is with all of it fixed. The adsorbed list has only modes with over 12% of their kinetic energy on the adsorbate. Modes against the surface are rough, and those under 100 cm⁻¹ aren't listed.", "free_per_cm": [1957], "adsorbed_per_cm": [963, 621, 464, 429, 414, 374, 233, 208, 193, 129], "change_of_zero_point_energy_on_adsorption_eV": 0.05}, "other_relaxed_structures": [{"binding": "Its N is bonded to 3 Ti of the surface; its O is bonded to 2 Ti of the surface. Within the slab 3 Ti–N and 2 Ti–O bonds opened.", "closest_bonds": ["adsorbate N to surface Ti (which had 3 N and 3 O among its neighbours), 1.93 Å", "adsorbate N to surface Ti (which had 3 N and 3 O among its neighbours), 1.98 Å"], "energy_from_the_same_zero_eV": -1.99}], "structure": {"about": "In Å, from the slab's nearest atom, with z along the outward normal.", "cell_ang": [[10.347, 0.0, 0.0], [-5.174, 8.961, 0.0], [0.0, 0.0, 27.0]], "adsorbate": ["N -0.96 1.67 -0.73", "O -0.87 1.49 0.67"], "nearest_atoms_of_the_slab": ["Ti 0.00 0.00 0.00", "Ti -0.09 3.08 -1.85", "Ti -2.61 1.62 -1.85", "O 0.42 -0.73 1.62", "H 0.24 -0.42 2.51", "N -1.80 3.12 -3.10", "O -0.94 4.64 -0.93", "O -3.55 3.13 -0.93", "O 1.64 3.13 -0.92", "O -3.53 0.14 -0.92", "N 0.79 1.70 -3.16", "N -1.87 0.16 -3.16", "O 1.69 0.17 -0.82", "O -0.99 -1.38 -0.82", "Ti -0.93 1.61 -4.27", "Ti -2.63 4.57 -1.92", "Ti -2.60 -1.25 -1.97", "Ti 2.39 1.63 -1.97", "N 0.81 -1.40 -3.15"]}}, "as_the_other_functionals_relaxed_it": {"rev-vdW-DF2": {"lattice_longer_by_percent": 0.1, "bond_from_its_O_to_Ti_ang": 1.87}, "vdW-DF2": {"lattice_longer_by_percent": 2.5, "bond_from_its_O_to_Ti_ang": 1.89}, "RPBE": {"lattice_longer_by_percent": 1.2, "bond_from_its_O_to_Ti_ang": 1.88}}, "orbital_levels_from_the_vacuum_eV": {"about": "An empty level within 1.2 eV of the vacuum is left out.", "r²SCAN+rVV10": {"free_adsorbate": {"highest_filled": -4.91, "lowest_empty": -3.91}}}, "runs_below": "They are those on the slab with its adsorbate, and any that ran out of memory. The references' had like inputs, and are left out with their warnings. The first steps were stopped after six on purpose, which the DFT code can call a failure.", "run_times": ["relaxations with a learned potential, and not DFT (114 atoms): 27 s on one shared H100.", "search for poses with the learned potential PET-MAD-S 1.6.0 and D3 (114 atoms): 967 s on 16 vCPUs (AMD EPYC).", "r²SCAN+rVV10 first steps from several poses in the DFT code, 2 runs (114 atoms): 2,168 to 2,525 s each on 8 vCPUs (AMD EPYC, Intel Xeon).", "r²SCAN+rVV10 relaxation (114 atoms): 240 s on 8 vCPUs (AMD EPYC).", "r²SCAN+rVV10 forces at displaced structures, for vibrations, in the DFT code (114 atoms): 1,534 s on 8 vCPUs (AMD EPYC).", "r²SCAN+rVV10 single point (114 atoms): 1,028 s on 16 vCPUs (Intel Xeon).", "r²SCAN+rVV10 single point (114 atoms): 311 s on 8 vCPUs (AMD EPYC).", "rev-vdW-DF2 relaxation (114 atoms): 99 s on 8 vCPUs (AMD EPYC).", "rev-vdW-DF2 single point (114 atoms): 108 s on 8 vCPUs (AMD EPYC).", "vdW-DF2 relaxation (114 atoms): 626 s on 8 vCPUs (Intel Xeon).", "vdW-DF2 single point (114 atoms): 194 s on 8 vCPUs (Intel Xeon).", "RPBE relaxation (114 atoms): 167 s on 8 vCPUs (AMD EPYC).", "RPBE single point (114 atoms): 99 s on 8 vCPUs (AMD EPYC)."]}